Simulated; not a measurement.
{"series": "Guests making the same hops into vacancies of amorphous Ti₄₂Si₈N₅₀, in which only the guest changes", "guest": "Ta", "host": "amorphous Ti₄₂Si₈N₅₀", "what": "One Ta atom on a site of Ti, hopping into a vacancy of that site's element beside it. A real glass needn't diffuse by vacancies, which can close up, above all when it's warm.", "method": "Plane-wave PAW DFT in our DFT code, in neutral cells at the host's own lattice, with a Gaussian smearing of 0.1 eV and no vibrational terms. r²SCAN relaxed the atoms to about 0.025 eV/Å, and ran climbing-image elastic bands to 0.06, at the one k-point (¼, ¼, ¼) and without the program's default test that a top has only one unstable direction. Its energies are single points with a search for lower electronic states, on a shifted 2×2×2 mesh, with a smooth cutoff centred on 510 eV, and are extrapolated to no smearing. PBEsol and RPBE have the same structures, scaled to the host's volume in that functional, with no relaxation or search of their own, so a very low barrier can come out negative. They start from r²SCAN's state, or for a foreign guest from V to Ni afresh, with a moment on it.", "search": "The learned potential PET-MAD-S 1.6 tried 24 random vacancies, each with up to three of its nearest like atoms. 20 stayed open at both ends of a hop with a barrier, and each took its easiest such hop. r²SCAN ran 12 of them for the host's own atom, and these are among those that it confirmed. So they aren't a fair sample of all its sites, and probably favour that atom over a guest. A guest starts from that atom's band. The potential also relaxed three bowed paths for it, and r²SCAN ran the lowest that went another way, if that was about as low. Other neighbours' hops, and the vacancy's way back round the guest, weren't tried.", "definitions": "The substitution energy is that of exchanging a host atom for the guest, with both elements as reservoirs. It and the binding count from any lower state to which the host relaxed once its atom was put back (host_settled_by_eV). A vacancy's formation energy is against its own element too. The binding is positive where the guest makes the vacancy cheaper to form. The barrier is the path's top over its start. The activation over the host's own atom is the guest's barrier, less that atom's on the same hop and less the binding. An element's reference is its crystal, relaxed in each functional: body-centred cubic Ta; hexagonal close-packed Ti. A rate is (kT/h) exp(−barrier/kT), with that prefactor assumed, for a guest that is already at the start. It ignores the hop back, and so is no rate of diffusion. Neighbours lie within 0.45 Å of the sum of the two covalent radii. Charges and volumes are Bader's, and are null where the program warned of unstable basins at or beside the guest, and for Be, whose charges proved erratic. Moments are Hirshfeld's, and in a host that is otherwise no magnet a small one on the cell alone may be an artefact. atoms_near lists those within 3.6 Å of the guest, by their x, y and z from it in Å. band is at the one k-point, and gives each image's distance of the guest from its start in Å, and its energy in eV. Of the other bands, an unfinished one was usually stopped as too high, so its top is no saddle, and one to no well ends under 0.05 eV below its top. band's_warnings are the program's own codes. estimated_change_at_a_relaxed_volume_eV comes from the pressures and the bulk modulus, and isn't included in any value.", "lab_check": "This sort of host hasn't been checked. In metallic glasses, changes between guests in the main method's mean activation over the host's own atom missed those in measured activation energies of diffusion by 105% of their size.", "known_errors": "Sites differ, and one guest's barriers in one host scatter by a median 60% of their mean. A missed path leaves a barrier too high. Twice as many bowed paths from another seed moved 48 barriers by a mean of 0.000 eV (0.0% of their mean size). Going from the one k-point to the mesh moved 1309 barriers of voids and vacancies by a mean of 0.05 eV (5% of their mean size), and a 3×3×3 mesh then moved 16 voids' barriers by a mean of 0.02 eV (1% of their mean size). VASP's r²SCAN, on the same structures, differed from 23 barriers by a mean of 0.005 eV (0.5% of their mean size). The test of a top's order left 13 voids' barriers unchanged, 12 of them in metallic glasses. Three more, in trial cells of nitrides, gave no comparison, as the repeat found a lower start. No larger cell was tried.", "the_host": {"cells": "3 periodic cells with no surface, chosen from four or five for a low energy and no strong Bragg peak, though so small a cell can be partly ordered or demixed. Learned potentials quenched them from the melt (NEP89, under 1 GPa, at about 100 and 400 K/ps; PET-MAD-S 1.6 at about 200 K/ps), with springs to keep hot anions from pairing. The learned PET-MAD-S 1.6 annealed each briefly and kept whichever of 560 or more local disturbances, swaps of unlike atoms among them, lowered it, and r²SCAN relaxed it to about zero stress. Such a glass can still settle further, and a deposited film can be more porous, less pure or crystalline.", "atoms_in_a_cell": {"N": 60, "Si": 10, "Ti": 50}, "in_r²SCAN_without_spin": {"density_g_cm3": 4.37, "one_cell's_rough_bulk_modulus_GPa": 180, "states_at_the_Fermi_level_per_eV_and_atom": 0.34, "mean_Bader_charges_e": {"N": -1.82, "Si": 1.97, "Ti": 1.79}}}, "over_the_hops": {"on_Ti_sites": {"substitution_energy_eV": {"count": 4, "mean": {"r²SCAN": 1.25, "PBEsol": 1.11, "RPBE": 1.16}, "r²SCAN's_range": [0.71, 1.61], "r²SCAN's_standard_error": 0.21, "methods'_agreement_beyond_0.05_eV": {"on_each_member's_sign": {"agree": 4, "disagree": 0}, "on_each_pair's_order": {"agree": 5, "disagree": 0, "too_close_to_tell": 1}}}, "binding_to_the_vacancy_eV": {"count": 4, "mean": {"r²SCAN": 0.08, "PBEsol": 0.07, "RPBE": 0.1}, "r²SCAN's_range": [-0.02, 0.15], "r²SCAN's_standard_error": 0.04, "methods'_agreement_beyond_0.05_eV": {"on_each_member's_sign": {"agree": 3, "disagree": 0, "too_close_to_tell": 1}, "on_each_pair's_order": {"agree": 3, "disagree": 0, "too_close_to_tell": 3}}}, "barrier_eV": {"count": 4, "mean": {"r²SCAN": 1.42, "PBEsol": 1.43, "RPBE": 1.3}, "r²SCAN's_range": [1.01, 1.75], "r²SCAN's_standard_error": 0.15, "methods'_agreement_beyond_0.05_eV": {"on_each_member's_sign": {"agree": 4, "disagree": 0}, "on_each_pair's_order": {"agree": 5, "disagree": 1}}}, "activation_over_the_host's_own_atom_eV": {"count": 4, "mean": {"r²SCAN": 0.29, "PBEsol": 0.32, "RPBE": 0.26}, "r²SCAN's_range": [-0.01, 0.74], "r²SCAN's_standard_error": 0.16, "methods'_agreement_beyond_0.05_eV": {"on_each_member's_sign": {"agree": 3, "disagree": 0, "too_close_to_tell": 1}, "on_each_pair's_order": {"agree": 6, "disagree": 0}}}}}, "hops": [{"hop": 1, "cell": 1, "between_sites_of": "Ti", "barrier_eV": {"r²SCAN": 1.75, "PBEsol": 1.81, "RPBE": 1.61}, "end_over_start_eV": {"r²SCAN": -1.89, "PBEsol": -1.75, "RPBE": -1.75}, "substitution_energy_eV": {"r²SCAN": 1.55, "PBEsol": 1.43, "RPBE": 1.43}, "binding_to_the_vacancy_eV": {"r²SCAN": 0.07, "PBEsol": 0.09, "RPBE": 0.09}, "activation_over_the_host's_own_atom_eV": {"r²SCAN": 0.29, "PBEsol": 0.3, "RPBE": 0.27}, "barrier_of_the_host's_own_atom_eV": {"r²SCAN": 1.4, "PBEsol": 1.41, "RPBE": 1.25}, "vacancy's_formation_energy_with_no_guest_eV": {"r²SCAN": 3.11, "PBEsol": 3.57, "RPBE": 2.77}, "log10_of_the_hop's_rate_per_s": {"100 °C": {"r²SCAN": -10.8, "PBEsol": -11.6, "RPBE": -8.8, "spread": 2.8}, "400 °C": {"r²SCAN": 0.0, "PBEsol": -0.4, "RPBE": 1.1, "spread": 1.5}}, "in_r²SCAN": {"with_no_vacancy": {"distance_from_the_site_Å": 0.1, "neighbours": {"N": {"count": 5, "shortest_Å": 1.97, "mean_Å": 2.15}, "Si": {"count": 2, "shortest_Å": 2.84, "mean_Å": 2.95}, "Ti": {"count": 9, "shortest_Å": 2.72, "mean_Å": 3.14}}, "charge_e": 1.91, "volume_Å³": 12.2, "moment_μB": 0.0}, "at_the_start": {"neighbours": {"N": {"count": 5, "shortest_Å": 1.96, "mean_Å": 2.15}, "Si": {"count": 2, "shortest_Å": 2.99, "mean_Å": 3.11}, "Ti": {"count": 8, "shortest_Å": 2.94, "mean_Å": 3.13}}, "charge_e": 2.15, "volume_Å³": 12.1, "moment_μB": 0.0, "cell's_moment_μB": 1.0, "atoms_near": "N -1.01 0.27 -1.66; N -1.26 -1.12 1.03; N 1.80 -0.83 0.16; N 0.28 1.64 1.39; N 1.47 1.87 -1.12; Ti 2.58 0.27 -1.40; Si 1.46 2.57 0.47; Ti 1.42 -2.48 -0.92; Ti -0.11 1.93 -2.40; Ti -3.01 -0.64 0.23; Ti -1.15 -2.88 -0.18; Ti -1.17 0.09 2.89; Ti -0.32 -1.14 -2.96; N 1.64 -1.11 -2.52; Si -1.23 2.59 1.48; N -1.55 2.84 -0.17; N -2.51 1.44 1.80; Ti 3.28 -0.26 1.31"}, "at_the_top": {"neighbours": {"N": {"count": 4, "shortest_Å": 1.95, "mean_Å": 2.21}, "Si": {"count": 1, "shortest_Å": 3.19, "mean_Å": 3.19}, "Ti": {"count": 7, "shortest_Å": 2.74, "mean_Å": 3.08}}, "charge_e": 1.77, "volume_Å³": 14.6, "moment_μB": 0.0, "cell's_moment_μB": 0.8, "atoms_near": "N -1.74 -0.86 0.20; N 1.61 -0.67 -0.89; N -0.13 2.05 0.31; Ti -1.73 0.44 2.09; N 1.89 -0.43 2.10; Ti 1.09 1.67 2.11; Ti 2.93 0.13 0.33; N -0.82 -1.36 2.54; Ti 0.95 -2.21 -1.95; N -1.36 0.68 -2.72; Ti -1.58 -2.55 -1.03; Si 1.07 2.95 -0.56; Ti 2.10 0.60 -2.36; Si -1.66 2.90 0.53; N 1.22 2.34 -2.15; N -0.62 1.69 2.92; Ti -3.38 -0.31 -0.67; N -2.94 1.74 0.87"}, "moving_most_across_the_top": "the guest", "at_the_end": {"neighbours": {"N": {"count": 4, "shortest_Å": 2.03, "mean_Å": 2.08}, "Si": {"count": 1, "shortest_Å": 2.54, "mean_Å": 2.54}, "Ti": {"count": 9, "shortest_Å": 2.81, "mean_Å": 3.09}}, "charge_e": 1.63, "volume_Å³": 13.1, "moment_μB": 0.0, "cell's_moment_μB": 0.4}, "jump_Å": 2.45, "neighbours_left_behind": 9, "other_atoms_that_moved_over_1_Å": [], "band": [[0.0, 0.0], [0.3, 0.63], [1.1, 1.8], [1.9, -0.36], [2.4, -1.61], [2.4, -1.75], [2.5, -1.8]], "moved_with_spin": false, "rise_in_the_cell's_pressure_from_start_to_top_GPa": 0.6, "estimated_change_at_a_relaxed_volume_eV": {"barrier": -0.01}}}, {"hop": 2, "cell": 1, "between_sites_of": "Ti", "barrier_eV": {"r²SCAN": 1.44, "PBEsol": 1.36, "RPBE": 1.34}, "end_over_start_eV": {"r²SCAN": -1.89, "PBEsol": -2.06, "RPBE": -1.76}, "substitution_energy_eV": {"r²SCAN": 1.61, "PBEsol": 1.46, "RPBE": 1.43}, "binding_to_the_vacancy_eV": {"r²SCAN": 0.13, "PBEsol": 0.1, "RPBE": 0.12}, "activation_over_the_host's_own_atom_eV": {"r²SCAN": 0.14, "PBEsol": 0.1, "RPBE": 0.2}, "barrier_of_the_host's_own_atom_eV": {"r²SCAN": 1.17, "PBEsol": 1.16, "RPBE": 1.02}, "log10_of_the_hop's_rate_per_s": {"100 °C": {"r²SCAN": -6.6, "PBEsol": -5.5, "RPBE": -5.2, "spread": 1.4}, "400 °C": {"r²SCAN": 2.3, "PBEsol": 2.9, "RPBE": 3.1, "spread": 0.8}}, "in_r²SCAN": {"with_no_vacancy": {"distance_from_the_site_Å": 0.1, "neighbours": {"N": {"count": 5, "shortest_Å": 1.99, "mean_Å": 2.09}, "Si": {"count": 1, "shortest_Å": 2.83, "mean_Å": 2.83}, "Ti": {"count": 9, "shortest_Å": 2.53, "mean_Å": 3.1}}, "charge_e": 2.06, "volume_Å³": 11.4, "moment_μB": 0.0}, "at_the_start": {"neighbours": {"N": {"count": 4, "shortest_Å": 1.88, "mean_Å": 1.96}, "Si": {"count": 1, "shortest_Å": 2.75, "mean_Å": 2.75}, "Ti": {"count": 9, "shortest_Å": 2.65, "mean_Å": 3.23}}, "charge_e": 2.25, "volume_Å³": 11.4, "moment_μB": 0.0, "cell's_moment_μB": 0.2, "atoms_near": "N -0.26 0.88 -1.64; N -1.48 0.84 0.93; N -0.08 -1.97 -0.11; N 1.68 0.46 1.09; Ti 1.53 -1.70 1.34; Si 2.73 -0.12 -0.31; Ti -1.24 2.49 -0.73; N -0.15 -1.52 2.48; Ti -1.73 -2.27 -1.12; N 0.41 3.01 0.48; Ti -1.78 -0.47 2.53; Ti -0.72 2.36 2.10; Ti -1.93 0.27 -2.65; Ti 2.07 2.34 1.50; N -1.09 -1.59 -2.99"}, "at_the_top": {"neighbours": {"N": {"count": 5, "shortest_Å": 1.97, "mean_Å": 2.26}, "Si": {"count": 1, "shortest_Å": 2.51, "mean_Å": 2.51}, "Ti": {"count": 9, "shortest_Å": 2.77, "mean_Å": 3.26}}, "charge_e": 1.96, "volume_Å³": 13.0, "moment_μB": 0.0, "atoms_near": "N -0.33 1.82 -0.67; N -0.57 -1.63 1.06; N -1.28 -0.83 -1.67; N 1.22 0.82 1.81; Si 2.42 0.23 0.64; N -1.66 1.15 1.78; Ti 0.99 -1.16 2.31; Ti -2.19 -1.88 0.00; Ti -2.09 1.06 -1.80; N 1.58 0.20 -2.69; Ti -1.59 2.73 0.47; N 1.30 -2.69 -1.15; Ti 0.32 2.15 -2.45; Ti -0.41 -2.72 -2.13; Ti 0.28 -3.46 0.55; Ti -0.30 -0.46 -3.52"}, "moving_most_across_the_top": "the guest", "at_the_end": {"neighbours": {"N": {"count": 5, "shortest_Å": 2.06, "mean_Å": 2.16}, "Si": {"count": 1, "shortest_Å": 2.58, "mean_Å": 2.58}, "Ti": {"count": 10, "shortest_Å": 2.84, "mean_Å": 3.01}}, "charge_e": 1.7, "volume_Å³": 12.4, "moment_μB": 0.0, "cell's_moment_μB": 1.0}, "jump_Å": 2.12, "neighbours_left_behind": 7, "other_atoms_that_moved_over_1_Å": [], "band": [[0.0, 0.0], [0.1, 0.2], [0.4, 0.92], [1.1, 1.35], [1.8, 0.05], [2.1, -1.19], [2.2, -1.53], [2.2, -1.67], [2.2, -1.73], [2.1, -1.84]], "moved_with_spin": false, "rise_in_the_cell's_pressure_from_start_to_top_GPa": -0.29, "estimated_change_at_a_relaxed_volume_eV": {"barrier": 0.0}}}, {"hop": 3, "cell": 2, "between_sites_of": "Ti", "barrier_eV": {"r²SCAN": 1.01, "PBEsol": 1.02, "RPBE": 1.03}, "end_over_start_eV": {"r²SCAN": -0.85, "PBEsol": -0.8, "RPBE": -0.82}, "substitution_energy_eV": {"r²SCAN": 1.14, "PBEsol": 0.92, "RPBE": 1.03}, "binding_to_the_vacancy_eV": {"r²SCAN": 0.15, "PBEsol": 0.08, "RPBE": 0.16}, "activation_over_the_host's_own_atom_eV": {"r²SCAN": -0.01, "PBEsol": 0.05, "RPBE": 0.05}, "barrier_of_the_host's_own_atom_eV": {"r²SCAN": 0.87, "PBEsol": 0.89, "RPBE": 0.82}, "vacancy's_formation_energy_with_no_guest_eV": {"r²SCAN": 3.94, "PBEsol": 4.28, "RPBE": 3.41}, "log10_of_the_hop's_rate_per_s": {"100 °C": {"r²SCAN": -0.7, "PBEsol": -0.9, "RPBE": -1.0, "spread": 0.3}, "400 °C": {"r²SCAN": 5.6, "PBEsol": 5.5, "RPBE": 5.5, "spread": 0.1}}, "in_r²SCAN": {"with_no_vacancy": {"distance_from_the_site_Å": 0.2, "neighbours": {"N": {"count": 6, "shortest_Å": 2.01, "mean_Å": 2.14}, "Ti": {"count": 11, "shortest_Å": 2.71, "mean_Å": 3.23}}, "charge_e": 2.4, "volume_Å³": 10.5, "moment_μB": 0.0}, "at_the_start": {"neighbours": {"N": {"count": 6, "shortest_Å": 1.87, "mean_Å": 2.18}, "Ti": {"count": 8, "shortest_Å": 2.75, "mean_Å": 3.12}}, "charge_e": 2.4, "volume_Å³": 10.9, "moment_μB": 0.0, "atoms_near": "N 0.63 -0.87 1.53; N -1.85 -0.73 -0.62; N 0.81 -0.81 -1.74; N -0.92 1.31 1.38; N 1.71 1.30 0.20; Ti 0.27 2.69 0.52; N -0.11 2.42 -1.39; Ti 2.47 -0.10 1.48; Ti 2.53 0.43 -1.41; Ti -0.71 0.02 2.95; Ti -0.84 -1.23 -2.67; Ti -2.87 0.89 1.21; N 3.17 -1.01 -0.16; Ti -2.30 -2.60 -0.49; Ti -3.12 0.32 -1.74"}, "at_the_top": {"neighbours": {"N": {"count": 6, "shortest_Å": 1.92, "mean_Å": 2.16}, "Ti": {"count": 9, "shortest_Å": 2.95, "mean_Å": 3.21}}, "charge_e": 2.45, "volume_Å³": 11.1, "moment_μB": 0.0, "cell's_moment_μB": 0.8, "atoms_near": "N 0.84 -0.27 1.70; N 0.82 -0.52 -1.78; N -1.89 -0.07 -0.78; N -0.82 1.73 1.19; N -0.57 -2.19 0.29; N 1.72 1.74 0.05; Ti 2.55 0.47 1.40; Ti -0.65 0.58 2.88; Ti -0.86 -0.61 -2.83; Ti 2.57 0.93 -1.49; Ti -2.39 -1.92 -0.60; Ti 0.32 3.11 0.28; N 3.23 -0.48 -0.28; Ti -2.77 1.43 1.01; N -0.02 3.08 -1.61; Ti 0.12 -3.19 -1.43"}, "moving_most_across_the_top": "the guest", "at_the_end": {"neighbours": {"N": {"count": 6, "shortest_Å": 1.91, "mean_Å": 2.15}, "Ti": {"count": 9, "shortest_Å": 2.92, "mean_Å": 3.32}}, "charge_e": 2.49, "volume_Å³": 10.7, "moment_μB": 0.0, "cell's_moment_μB": 0.6}, "jump_Å": 2.58, "neighbours_left_behind": 8, "other_atoms_that_moved_over_1_Å": [], "band": [[0.0, 0.0], [0.2, 0.23], [0.6, 1.07], [1.1, 0.86], [1.5, 0.62], [1.6, 0.62], [2.0, 0.83], [2.4, -0.52], [2.6, -0.77]], "moved_with_spin": false, "rise_in_the_cell's_pressure_from_start_to_top_GPa": -0.3, "estimated_change_at_a_relaxed_volume_eV": {"barrier": 0.0}}}, {"hop": 4, "cell": 3, "between_sites_of": "Ti", "doubts": ["Some of these results are doubtful; see the notes after them."], "barrier_eV": {"r²SCAN": 1.46, "PBEsol": 1.51, "RPBE": 1.21}, "end_over_start_eV": {"r²SCAN": -0.96, "PBEsol": -0.96, "RPBE": -1.08}, "substitution_energy_eV": {"r²SCAN": 0.71, "PBEsol": 0.62, "RPBE": 0.73}, "binding_to_the_vacancy_eV": {"r²SCAN": -0.02, "PBEsol": -0.01, "RPBE": 0.02}, "activation_over_the_host's_own_atom_eV": {"r²SCAN": 0.74, "PBEsol": 0.82, "RPBE": 0.52}, "barrier_of_the_host's_own_atom_eV": {"r²SCAN": 0.74, "PBEsol": 0.69, "RPBE": 0.67}, "vacancy's_formation_energy_with_no_guest_eV": {"r²SCAN": 3.92, "PBEsol": 4.15, "RPBE": 3.42}, "log10_of_the_hop's_rate_per_s": {"100 °C": {"r²SCAN": -6.8, "PBEsol": -7.5, "RPBE": -3.5, "spread": 4.0}, "400 °C": {"r²SCAN": 2.2, "PBEsol": 1.9, "RPBE": 4.1, "spread": 2.2}}, "in_r²SCAN": {"with_no_vacancy": {"distance_from_the_site_Å": 0.2, "neighbours": {"N": {"count": 4, "shortest_Å": 2.17, "mean_Å": 2.29}, "Si": {"count": 3, "shortest_Å": 2.6, "mean_Å": 2.81}, "Ti": {"count": 8, "shortest_Å": 2.89, "mean_Å": 3.19}}, "charge_e": 1.38, "volume_Å³": 15.4, "moment_μB": 0.0}, "at_the_start": {"neighbours": {"N": {"count": 4, "shortest_Å": 1.99, "mean_Å": 2.21}, "Si": {"count": 2, "shortest_Å": 2.67, "mean_Å": 2.75}, "Ti": {"count": 7, "shortest_Å": 3.0, "mean_Å": 3.16}}, "charge_e": 1.76, "volume_Å³": 14.5, "moment_μB": 0.0, "atoms_near": "N -0.08 -1.80 0.85; N 2.11 -0.37 -0.39; N 0.74 1.60 1.38; N -2.34 -0.60 -0.33; Si -1.15 2.13 -1.12; Si -0.28 0.27 -2.81; Ti 1.94 -2.03 1.06; Ti 2.66 1.03 1.06; Ti 2.12 1.14 -1.94; Ti 1.78 -1.71 -1.94; Ti 0.89 3.10 0.07; Si -0.20 -3.27 -0.02; Ti -1.87 -1.78 -2.07; Ti -1.04 2.35 2.15; N -1.12 0.74 3.14"}, "at_the_top": {"neighbours": {"N": {"count": 4, "shortest_Å": 1.91, "mean_Å": 2.09}, "Si": {"count": 1, "shortest_Å": 2.68, "mean_Å": 2.68}, "Ti": {"count": 4, "shortest_Å": 2.82, "mean_Å": 3.2}}, "charge_e": 2.18, "volume_Å³": 15.2, "moment_μB": 0.0, "atoms_near": "N 0.20 1.25 1.43; N 1.21 -1.18 -0.93; N -1.91 -0.30 0.42; N -1.24 0.03 -2.21; Si -2.24 -0.86 -1.18; Ti -1.92 1.52 1.40; N -0.26 -1.46 2.47; Ti 0.11 3.01 0.28; N 1.99 2.38 -0.38; Si 1.03 -2.60 -1.88; Ti -2.10 -1.85 1.87; N -2.08 -2.59 -1.13; Ti 3.24 -1.28 -0.80"}, "moving_most_across_the_top": "the guest", "at_the_end": {"neighbours": {"N": {"count": 4, "shortest_Å": 1.94, "mean_Å": 1.94}, "Si": {"count": 1, "shortest_Å": 3.11, "mean_Å": 3.11}, "Ti": {"count": 6, "shortest_Å": 2.95, "mean_Å": 3.3}}, "charge_e": 2.41, "volume_Å³": 13.1, "moment_μB": 0.0}, "jump_Å": 3.14, "neighbours_left_behind": 10, "other_atoms_that_moved_over_1_Å": [], "band": [[0.0, 0.0], [0.7, 0.36], [1.1, 0.15], [1.5, 0.42], [1.6, 0.36], [1.5, 0.54], [1.6, 0.58], [1.7, 0.91], [2.3, 1.43], [3.0, -0.79], [3.1, -1.04]], "moved_with_spin": false, "rise_in_the_cell's_pressure_from_start_to_top_GPa": 1.8, "estimated_change_at_a_relaxed_volume_eV": {"barrier": -0.06}}, "notes_on_the_results": {"doubts": ["For the host's own atom: The motion across the top is chiefly that of other atoms, so the barrier of the hopping atom's own step may differ."]}}], "run_times": ["r²SCAN relaxations and elastic bands in our DFT code, for a hop into a vacancy, 4 runs (119 atoms): 31 to 42 s each on one H200.", "searches for lower electronic states, and single points in r²SCAN, PBEsol and RPBE, in our DFT code, 6 runs (119 to 120 atoms): 40 to 140 s each on one H200.", "a search for paths on the learned potential PET-MAD-S 1.6, 4 runs (119 atoms): 488 to 572 s each on 4 vCPUs (AMD EPYC).", "r²SCAN relaxations and elastic bands in our DFT code, for a hop into a vacancy, 4 runs (119 atoms): 614 to 833 s each on 16 vCPUs (AMD EPYC 9755, Intel Xeon).", "searches for lower electronic states, and single points in r²SCAN, PBEsol and RPBE, in our DFT code, 8 runs (119 to 120 atoms): 638 to 9,815 s each on 16 vCPUs (AMD EPYC, Intel Xeon).", "r²SCAN relaxations in our DFT code, of a guest on the host's site, 4 runs (120 atoms): 74 to 167 s each on 8 vCPUs (AMD EPYC).", "r²SCAN relaxation of an element's crystal in our DFT code, 2 runs (1 to 2 atoms): 11 to 12 s each on 8 vCPUs (AMD EPYC).", "PBEsol relaxation of an element's crystal in our DFT code, 2 runs (1 to 2 atoms): 8 s each on 8 vCPUs (AMD EPYC).", "RPBE relaxation of an element's crystal in our DFT code, 2 runs (1 to 2 atoms): 8 to 9 s each on 8 vCPUs (AMD EPYC).", "searches for lower electronic states, and single points in r²SCAN, PBEsol and RPBE, in our DFT code (120 atoms): 41 s on one H100."]}